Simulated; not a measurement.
{"formula": "Cu2InAlSe4", "space_group": "I-42m", "property": "point defect", "of": {"defect": "Sn on In's site"}, "method": {"name": "DD-RSH-CAM supercell at one k-point, with the atoms held where r²SCAN left them after a search in PBEsol, and corrected for its size", "program": "VASP 6.6.1, with our DFT code for the band gap and the permittivities, and pydefect 0.10.1 for the correction", "known_error": "Seventeen donors' levels were 0.19 eV from measured ones on average, but the six deeper than 0.1 eV were 0.4 off and the worst 1.7."}, "notes": ["Those differ slightly, which adds to the error of any difference between the runs, and can by itself fail a check.", "Only the nearest neighbours are listed, so longer bonds may be left out.", "The remaining notes are on the crystal's structure and ground state.", "r²SCAN puts Cu's and Ag's filled d levels too high, so such a compound's gap is typically 0.6 to 1.1 eV too narrow, and can close."], "caution": "Some of these results are doubtful; see the notes after them.", "structure": {"cell": {"a": 5.694, "c": 11.354}, "sites": [["Cu", "4d", 0, 0.5, 0.25], ["In", "2a", 0, 0, 0], ["Al", "2b", 0, 0, 0.5], ["Se", "8i", 0.2341, 0.2341, 0.3673]], "relaxed_in": "r²SCAN", "starting_structure": "a calculated one from the Alexandria database"}, "values": {"host_band_gap_eV": 1.69, "stable_charges": [1, 0, -1], "transition_levels": [{"charges": "+1/0", "above_valence_band_eV": 1.18, "below_conduction_band_eV": 0.51}, {"charges": "0/-1", "above_valence_band_eV": 1.52, "below_conduction_band_eV": 0.17}]}, "ground_state": {"method": "r²SCAN", "program": "our DFT code", "energy_above_hull_meV_per_atom": 5, "magnetic_order": "none"}, "notes_on_the_results": {"notes": ["Charges from +1 to −1 were calculated, in a supercell of 48 atoms whose images lie 10.6 Å apart. There, at one mean-value k-point, away from Γ, VASP relaxed eleven defect structures with PBEsol, and then, with r²SCAN, the best at each charge that the defect held. A relaxation stops, often at its first step in the second functional, once it is predicted to gain under 4 meV more in the first or 8 meV in the second, and that gain is counted. One that runs out of steps may have up to 50 meV left. The size correction (after Kumagai and Oba) uses a static permittivity of 9.9 to 10.8 by axis, from our DFT code's perturbation theory with r²SCAN. That functional gives this crystal a direct gap of only 0.43 eV, so the permittivity is a rough one, from a coarse k-mesh that avoids the points of high symmetry.", "VASP then ran DD-RSH-CAM on three of the defect's structures and on the perfect cell, with the atoms held. Those are the states that were stable in r²SCAN or might become so, and the hybrid hasn't tested any other charge. The valence-band top is the perfect cell's highest level, moved by r²SCAN's step from its k-point to the true top, and the gap of 1.7 eV is DD-RSH-CAM's by our DFT code. DD-RSH-CAM's share of exact exchange falls from 100% at short range to 11% at long range, which is the inverse of the crystal's electronic permittivity, and is half way between at 0.4 Å. In our tests DD-RSH-CAM gives Cu₂O its measured gap, but makes those of CuCl, CuBr and CuI 0.5 to 0.8 eV too wide.", "As the Fermi level rises through the gap, the defect's charge goes from +1 to 0, then −1. (+1/0) lies 1.18 eV above the valence-band top and 0.51 eV below the conduction-band bottom. (0/−1) lies 1.52 eV above the valence-band top and 0.17 eV below the conduction-band bottom.", "Counting from the valence-band top, the study from r²SCAN's energies, in HSE06's gap of 1.2 eV, has (+1/0) at 0.82 eV. That puts (+1/0) 0.36 eV below HSE06's conduction-band bottom.", "At a charge of +1, it has 4 Se at 2.61 Å, where In had 4 Se at 2.62 Å. At a charge of 0, with one unpaired electron and 86% of the atoms' spin on one Sn and four Se, it has 4 Se at 2.74 Å, where In had 4 Se at 2.62 Å. At a charge of −1, it has 4 Se at 2.85 Å, where In had 4 Se at 2.62 Å.", "Not every starting structure settled in the search for a distortion that traps an electron at a charge of +1, so a lower state at a charge of 0 may have been missed.", "Another form of this crystal is 1 meV per atom lower, so this one may be unstable to a distortion that this supercell can't hold."]}, "run_times": {"this_property": ["Our DFT code, r²SCAN DFPT permittivity and Born charges with their ground state (8 atoms, 200 k-points, further k-points of its own for the field's response): 39 s on 16 vCPUs (AMD EPYC).", "Our DFT code, RPA@r²SCAN dielectric matrix at one q-point with its ground state (8 atoms, 4 k-points, 768 empty bands, 150 eV screening cutoff): 19 s on 16 vCPUs (Intel Xeon).", "Our DFT code, DD-RSH-CAM single point (8 atoms, 75 k-points): 1.9 min on 16 vCPUs (Intel Xeon).", "Our DFT code, DD-RSH-CAM's screened stand-in single point with band energies (8 atoms, 75 k-points, bands at 1 k-point): 47 s on 16 vCPUs (Intel Xeon).", "Our DFT code, r²SCAN single point (8 atoms, 75 k-points): 9 s on 4 vCPUs (Intel Xeon).", "Our DFT code, HSE06 single point with band energies (8 atoms, 75 k-points, bands at 1 k-point): 45 s on 16 vCPUs (Intel Xeon).", "Our DFT code, r²SCAN single point with band energies (8 atoms, 5×5×5 k-mesh, bands at 4 k-points): 9 s on 4 vCPUs (Intel Xeon).", "Our DFT code, r²SCAN DFPT permittivity and Born charges with their ground state (8 atoms, 75 k-points): 17 min on 4 vCPUs (Intel Xeon).", "Our DFT code, r²SCAN DFPT Γ-point phonons with their ground state (8 atoms, 75 k-points): 16 min on 16 vCPUs (Intel Xeon).", "pydefect, finite-size charge corrections, 12 runs: 2 to 3 s each on 4 vCPUs, summing to 26 s.", "Its runs, timed or not, include those on the perfect crystal, and the semilocal search for the defect's structures."]}}